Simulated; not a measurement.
{"fragment": "BH2", "formula": "BH2", "covered_by": "hfac*, 3 in the cell, or 1.7 a nm²", "abbreviations": {"hfac": "hexafluoroacetylacetonate, C5HO2F6"}, "face": "Rh(211)", "about": "Part of a network of reactions for the thermal atomic layer deposition of Rh on itself. The slab was cut from the crystal at rev-vdW-DF2's lattice (a = 3.811 Å), and is 8.4 Å thick, with its lowest 50% of atoms held. It has (111) terraces three atoms wide, between (100) steps. In rev-vdW-DF2's tests of this slab with Cl, CO and an adatom, a finer k-mesh than the energies' moved an energy of adsorption by up to 0.02 eV (1.3%), a wider cell (where the site was the same) by 0.006 eV (0.4%), and more held layers by 0.03 eV (1.7%), where the percentages are of those energies' mean size. The clean slab has no moment in rev-vdW-DF2, but r²SCAN+rVV10 has a magnetic state that is 2 meV an atom lower, which isn't used.", "method": "Plane-wave PAW DFT in our DFT code. rev-vdW-DF2 made the structures and vibrations, from starts that learned potentials proposed, and r²SCAN+rVV10, optB88-vdW and RPBE are single points on those structures. optB88-vdW is close kin to rev-vdW-DF2, so their agreement shows little. RPBE has no dispersion, so it binds large fragments too weakly, to the slab and to each other. A star marks what is adsorbed. Energies are electronic, with no zero-point energy unless they say so. PET-MAD ran with D3 dispersion. The slab is Rh120, with its lowest 60 atoms held, in a cell of 1.78 nm² by 27.5 Å, with a dipole correction. Its k-mesh is 2×2 shifted for structures and 2×2 shifted for energies, which are extrapolated from a Gaussian smearing of 0.2 eV. Each energy had a search for lower electronic states. rev-vdW-DF2's also tested for a magnet, and the other methods have spin only where it found one. In a bond or a structure the slab's atoms are marked (s) and the layer's (l), and z is from the slab's highest atom under the layer alone. Atoms count as bonded within 1.22 times the sum of their covalent radii plus 0.1 Å, and hollows of different stacking aren't told apart. Wavenumbers are with the slab held still, so by the reduced mass the stretch of a bond to one of its atoms is too low, by up to about half where that atom is much the lighter. The layer is held still too, so the stretch of a heavy atom's bond to one of its light atoms can be several times too low. The layer's copies are spectators, and whatever the equation names is added to them. Every structure has that same count, which stay whole on the slab but are arranged anew, and its energy is taken against the layer alone, as its own search arranged it, which needn't be the lowest way. What is added can squeeze the spectators into the rest of a small cell, which can cost more than on a wide face at this coverage. Only a metal atom that is added, bare or in a complex, may bond to spectators, and not if one of its ligands is their like. Any other bond to one counts as another species, and so as another step. Whether such a layer would form, or last at a process's temperature, isn't tested here.", "the_layer_alone_in_rev-vdW-DF2": {"copies_by_their_bonds": {"C to 1 Rh (×2); O to 1 Rh (×2)": 3}}, "known_errors": ["Against 9 binding energies of H, O and small molecules on Ru, Rh and Ir, derived from measurements, the mean absolute error was 0.33 eV (29% of the mean size) in rev-vdW-DF2, 0.49 (43%) in r²SCAN+rVV10, 0.33 (29%) in optB88-vdW and 0.29 (25%) in RPBE. In rev-vdW-DF2, all of them were too strong. RPBE's error is mostly that of NH₃ and two alkanes, which it binds too weakly or not at all. In rev-vdW-DF2, 7 differences between them of over 0.2 eV (0.61 on average) were 25% off, and 100% had the right sign. So rev-vdW-DF2 missed our pass mark (0.2 eV and 25%, with differences under 50% off and 85% right in sign). Trends between faces are barely tested. No measured case had a halogen, a precursor or a large ligand, or was on Mo or a compound.", "That check is of clean faces. Among spectators only two values were checked, water's binding among O on Ru and CO's barrier to burning among O on Rh (with 0.44 of a layer, against the measured 0.5), and the mean absolute error was 0.18 eV (20% of the mean size) in rev-vdW-DF2, 0.33 (37%) in r²SCAN+rVV10, 0.18 (21%) in optB88-vdW and 0.27 (30%) in RPBE. These are too few for a pass.", "A lower arrangement may exist. A fragment that is no step's reactant has seldom had such a start.", "Of 161 random states and tops on covered faces, a search twice as long from another seed found one lower by over 0.1 eV for 29 (18%), by 1.12 eV at most, and only a higher one for 25. It found one for 1 of the 2 that had none.", "In 14 random cases with no spin in the narrower cells, VASP's r²SCAN+rVV10 gave the saddles' heights over their two ends within 0.008 eV of this program's on average (1.0% of their mean size), and 0.04 eV at worst."], "search": "The learned potential PET-MAD relaxed 66 starts, and then 32 changes to the lowest. Some were set aside, as it broke up (12 starts); a spectator broke up (12 starts); it bonded to a spectator (4 starts). Another learned potential relaxed the lowest again. DFT relaxed 4 of the proposed structures.", "reaction": "BH3(g) → BH2* + 0.5 H2(g)", "its_energy_eV": {"covered": {"rev-vdW-DF2": -2.49, "r²SCAN+rVV10": -2.73, "optB88-vdW": -2.26, "RPBE": -1.82, "range": "0.91 eV, 39% of their mean size (0.47 eV without RPBE)", "signs": "agree"}, "clean": {"rev-vdW-DF2": -2.59, "r²SCAN+rVV10": -2.85, "optB88-vdW": -2.34, "RPBE": -2.07}}, "rise_from_the_clean_face_eV": {"rev-vdW-DF2": 0.1, "r²SCAN+rVV10": 0.11, "optB88-vdW": 0.08, "RPBE": 0.24, "range": "0.16 eV, 121% of their mean size (0.03 eV without RPBE)", "signs": "agree"}, "in_rev-vdW-DF2": {"bonded": "B to 5 Rh; H to 1 Rh (×2)", "bonded_on_the_clean_face": "B to 5 Rh; H to 2 Rh; H to 1 Rh", "bonds_to_the_slab_Å": {"B1–Rh(s)": [2.08, 2.13, 2.33, 2.4, 2.53], "H2–Rh(s)": [1.81], "H3–Rh(s)": [1.83]}, "own_bonds_Å": {"B1–H2": 1.35, "B1–H3": 1.33}, "bader_charge_e": 0.02, "bader_charges_e": {"B1": 0.75, "H2": -0.35, "H3": -0.37}, "work_function_eV": {"the_layer_alone": 5.8, "with_it": 5.79}, "wavenumbers_cm-1": "227 284 376 488 549 796 1202 1629 1680", "to_the_nearest_spectators_Å": ["H3–O(l) 2.90", "H2–F(l) 3.09", "B1–F(l) 3.66"], "structure_Å": "B1 0.00 0.00 0.07; H2 1.13 0.13 0.78; H3 -0.90 0.21 1.02; Rh(s) -0.15 1.31 -1.55; Rh(s) 0.41 -1.40 -1.48; Rh(s) 2.18 0.37 -0.67; Rh(s) -2.24 0.84 -0.04; Rh(s) -1.75 -1.83 -0.01; O(l) -2.09 -2.23 2.02; F(l) 1.88 0.10 3.78; F(l) 0.79 2.55 2.57"}, "notes": ["Some of the clean face's values are from a cell of another width."], "run_times": ["a search for a fragment's layers with the learned potential PET-MAD (218 atoms): 7,872 s on 16 vCPUs (AMD EPYC).", "anneals by molecular dynamics, and relaxations with a learned potential, and not DFT (162 atoms): 142 s on one shared H100.", "relaxations with a learned potential, and not DFT, 2 runs (162 to 165 atoms): 3 s each on one shared H100.", "rev-vdW-DF2 relaxation of a slab in our DFT code, 9 runs (162 to 165 atoms): 321 to 2,948 s each on 16 vCPUs (AMD EPYC, Intel Xeon).", "rev-vdW-DF2 single point on a slab in our DFT code, with a search for lower electronic states, 3 runs (162 to 165 atoms): 86 to 1,444 s each on 16 vCPUs (AMD EPYC, Intel Xeon).", "a search for a fragment's poses with the learned potential PET-MAD (123 atoms): 281 s on 16 vCPUs (Intel Xeon).", "a search for a fragment's poses among spectators with the learned potential PET-MAD (165 atoms): 1,476 s on 16 vCPUs (AMD EPYC).", "r²SCAN+rVV10 single point on a slab in our DFT code, with a search for lower electronic states, 2 runs (162 to 165 atoms): 527 to 538 s each on 16 vCPUs (AMD EPYC).", "optB88-vdW single point on a slab in our DFT code, with a search for lower electronic states, 2 runs (162 to 165 atoms): 151 to 350 s each on 16 vCPUs (AMD EPYC, Intel Xeon).", "RPBE single point on a slab in our DFT code, with a search for lower electronic states, 2 runs (162 to 165 atoms): 92 to 126 s each on 16 vCPUs (AMD EPYC).", "rev-vdW-DF2 force constants of an adsorbate by finite differences in our DFT code (165 atoms): 1,127 s on 16 vCPUs (AMD EPYC)."]}